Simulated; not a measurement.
{"formula": "BaCuSb", "space_group": "P-6m2", "property": "band gap", "method": {"name": "HSE06, without phonons or spin–orbit coupling, but for the values that name the coupling", "program": "dft", "known_error": "In our tests on 80 compounds of Cu or Ag, HSE06 missed the measured gap by 0.35 eV on average, and was usually too narrow."}, "notes": ["The change that spin–orbit coupling makes to the gap is from HSE06 made self-consistent with it."], "caution": "The crystal's structure or ground state is in some doubt; see the notes after the results.", "structure": {"cell": {"a": 4.542, "c": 4.814}, "sites": [["Ba", "1a", 0, 0, 0], ["Cu", "1d", "1/3", "2/3", 0.5], ["Sb", "1f", "2/3", "1/3", 0.5]], "relaxed_in": "r²SCAN+rVV10", "starting_structure": "a calculated one from the Alexandria database"}, "values": {"band_gap_eV": 0.33, "gap_type": "indirect", "valence_top_at": "A", "conduction_bottom_at": "L", "least_direct_gap_eV": 1.23, "least_direct_gap_at": "Γ", "band_gap_with_spin_orbit_eV": 0.15, "least_direct_gap_with_spin_orbit_eV": 1.12}, "ground_state": {"method": "r²SCAN+rVV10", "program": "dft", "energy_above_hull_meV_per_atom": 10, "band_gap_eV": 0.0, "band_gap_with_spin_orbit_eV": 0.0, "magnetic_order": "none"}, "notes_on_the_results": {"notes": ["The remaining notes are on the crystal's structure and ground state.", "The crystal lies 10 meV per atom above another structure of this formula, one from the Materials Project in space group P6_3/mmc.", "The ground state's bands, in r²SCAN+rVV10, touch or overlap only slightly, and that functional can close a real gap."]}, "run_times": {"this_property": ["HSE06 single point, 2 runs (3 atoms): 8 s (4×4×4 k-mesh) and 12 s (6×6×6 k-mesh) on 16 vCPUs (AMD EPYC).", "HSE06+SOC single point (3 atoms, 4×4×4 k-mesh): 22 s on 16 vCPUs (AMD EPYC).", "Together these used 11 vCPU-minutes."]}}